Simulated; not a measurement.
{"formula": "Cu2InGaTe4", "space_group": "I-4", "property": "surface energy and band edges", "of": {"face": "(0 0 1)", "terminations": ["half a plane of CuIn, with 2 Te at 1.59 Å beneath it as cut", "half a plane of CuIn, with 2 Te at 1.59 Å beneath it as cut"]}, "method": {"name": "r²SCAN+rVV10 on a slab, with HSE06 for the band edges that are marked so", "program": "dft", "known_error": "In our tests on ten faces, ionisation energies were on average 0.4 eV off in HSE06 and 0.8 in r²SCAN, and up to 1.1 and 1.7 too low (MgO), and seven faces' affinities 0.3 and 0.4 eV off on average, and up to 0.9 and 1.2; the surface energy is untested."}, "notes": ["The band edges are the crystal's own, and leave out the face's states in the gap, which either side may hold.", "The cut leaves half of one plane on each side, and a face that ends in a whole plane can have very different values.", "The cut breaks 5.4 Cu–Te (2.56 Å) and 5.4 In–Te (2.80 Å) bonds per nm², for the two new faces together.", "The slab's two sides end in the same planes, but their atoms may lie differently, so its energy and stress are their means, and any pair of numbers has one for each.", "The slab is bare and stoichiometric. A learned potential (PET-OMat) chose its cut and starting positions, from which r²SCAN+rVV10 relaxed it, with its middle held. A reconstruction may have been missed.", "The remaining notes are on the crystal's structure and ground state.", "r²SCAN+rVV10 puts Cu's and Ag's filled d levels too high, so such a compound's gap is typically 0.6 to 1.1 eV too narrow, and can close.", "With spin–orbit coupling a gap in r²SCAN+rVV10 is usually too narrow, so it needn't be nearer the real one than the gap without."], "caution": "Some of these results are doubtful; see the notes after them.", "structure": {"cell": {"a": 6.096, "c": 12.202}, "sites": [["Cu", "2a", 0, 0, 0], ["Cu", "2c", 0, 0.5, 0.25], ["In", "2b", 0, 0, 0.5], ["Ga", "2d", 0, 0.5, 0.75], ["Te", "8g", 0.2273, 0.2377, 0.1299]], "relaxed_in": "r²SCAN+rVV10", "starting_structure": "a calculated one from the Materials Project", "slab": {"atoms": 64, "thickness_A": 24.4, "surface_cell": {"a": 6.1, "b": 12.19, "gamma": 90.0}}}, "values": {"mean_surface_energy_J_per_m2": 0.67, "ionisation_energy_eV": [4.57, 4.48], "electron_affinity_eV": [3.92, 3.83], "ionisation_energy_hse06_eV": [4.78, 4.7], "electron_affinity_hse06_eV": [3.56, 3.48], "empty_surface_states_below_conduction_bottom_eV": 0.36, "mean_tensile_surface_stress_averaged_over_directions_N_per_m": 1.1, "outer_atoms_move_out_from_slab_middle_A": [{"Cu": -2.17, "In": -0.19}, {"Cu": -1.26, "In": -0.39}]}, "ground_state": {"method": "r²SCAN+rVV10", "program": "dft", "energy_above_hull_meV_per_atom": 4, "magnetic_order": "none"}, "notes_on_the_results": {"notes": ["Relaxing forms new Cu–Cu bonds of 2.58 Å.", "It moves In atoms by up to 2.7 Å, so the values are of a face that has rearranged, and may no longer end as it was cut.", "The values leave out spin–orbit coupling, which takes the crystal's gap from 0.64 to 0.45 eV, and can move both band edges.", "Another cut of this face, which the learned potential puts about as low or lower, wasn't calculated to the end or failed a check."]}, "run_times": {"this_property": ["The learned potential PET-OMat, first guess at the structure, which DFT may not use (8 atoms): 8 s on 4 vCPUs (Intel Xeon).", "The learned potential PET-OMat, screening and relaxations of candidate slabs, 3 runs (at most 128 atoms): from 92 s (1 face) to 4.6 min (14 faces) on 16 vCPUs, summing to 7.8 min.", "r²SCAN+rVV10 single point, 21 runs: from 14 s (24 atoms, 9 k-points, cell with vacuum) to 5.4 min (64 atoms, 45 k-points, cell with vacuum) on 16 vCPUs, summing to 24 min.", "r²SCAN+rVV10 single point (8 atoms, 150 k-points): 38 s on 4 vCPUs (AMD EPYC).", "r²SCAN+rVV10 single point, 3 runs: from 12 s (8 atoms, 128 k-points) to 2.7 min (24 atoms, 16 k-points, cell with vacuum) on 4 vCPUs, summing to 3.7 min.", "r²SCAN+rVV10 relaxation in a fixed cell (24 atoms, 9 k-points, cell with vacuum, 5 steps): 94 s on 4 vCPUs (AMD EPYC 9R45).", "r²SCAN+rVV10 relaxation in a fixed cell, 7 runs (cell with vacuum): from 36 s (24 atoms, 12 k-points, 5 steps) to 6.3 min (64 atoms, 8 k-points, 17 steps) on 16 vCPUs (AMD EPYC), summing to 12 min.", "r²SCAN+rVV10 single point with band energies, 4 runs (cell with vacuum): from 61 s (32 atoms, 20 k-points, bands at 20 k-points) to 3.2 min (64 atoms, 15 k-points, bands at 17 k-points) on 16 vCPUs (AMD EPYC), summing to 7.4 min.", "r²SCAN+rVV10 single point with band energies (8 atoms, 75 k-points, bands at 1 k-point): 11 s on 4 vCPUs (AMD EPYC).", "HSE06 single point with band energies (8 atoms, 75 k-points, bands at 3 k-points): 53 s on 16 vCPUs (AMD EPYC).", "HSE06 single point, 4 runs (cell with vacuum): from 61 s (24 atoms, 9 k-points) to 5.5 min (48 atoms, 6 k-points) on 16 vCPUs (AMD EPYC), summing to 9.1 min.", "Together these used 17 vCPU-hours.", "These runs were for 5 cuts of its faces together."]}}